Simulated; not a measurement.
{"formula": "Cu2CdSnTe3Se", "space_group": "Cm", "property": "infrared spectrum", "method": {"name": "r²SCAN+rVV10, from the harmonic vibrations at Γ and the Born charges, with the response to a field in r²SCAN", "program": "dft", "known_error": "In our tests of r²SCAN on 200 measured infrared and Raman lines of 41 crystals, half of the frequencies were within 1.6% and nine in ten within 7%, soft ones worst, but no intensity was compared with a measurement."}, "notes": ["By symmetry, the optical modes are 12A′ + 9A″, seen in both Raman and infrared spectra.", "Only a few kinds of bond are examined in naming a mode's motion, so it may also stretch others.", "The lines are at their harmonic, transverse frequencies. Stability away from Γ wasn't calculated. Intensities are areas, averaged over directions and for a mole of the formula as it's written. A relative one has the largest as 100. Brackets give the direction of the field that is absorbed. Only the main shares of the kinetic energy are given.", "The remaining notes are on the crystal's structure and ground state.", "r²SCAN+rVV10 puts Cu's and Ag's filled d levels too high, so such a compound's gap is typically 0.6 to 1.1 eV too narrow, and can close.", "With spin–orbit coupling a gap in r²SCAN+rVV10 is usually too narrow, so it needn't be nearer the real one than the gap without."], "caution": "Some of these results are doubtful; see the notes after them.", "structure": {"cell": {"a": 8.645, "b": 8.661, "c": 7.406, "beta": 125.35}, "sites": [["Cu", "4b", 0, 0.2374, 0], ["Cd", "2a", 0.4826, 0, 0.478], ["Sn", "2a", 0.0055, 0, 0.483], ["Te", "2a", 0.6099, 0, 0.2022], ["Te", "4b", 0.1379, 0.2489, 0.7732], ["Se", "2a", 0.1045, 0, 0.2104]], "relaxed_in": "r²SCAN+rVV10", "starting_structure": "a calculated one from the Open Quantum Materials Database"}, "values": {"infrared_active_lines": 21, "strongest_line_cm-1": null}, "ground_state": {"method": "r²SCAN+rVV10", "program": "dft", "energy_above_hull_meV_per_atom": 25, "magnetic_order": "none"}, "notes_on_the_results": {"notes": ["In r²SCAN+rVV10 the least direct gap is only 0.14 eV, under our limit of 0.3 eV, below which the response to a field may not be converged. So the spectrum's numbers are only as calculated, and none but the number of lines counts as a value.", "The second strongest line, at 208 cm⁻¹, is 86% as strong as the strongest, so a small error could make them change places.", "The Born charges, as means over directions and each element's atoms, are 0.94 for Cu, 2.42 for Cd, 2.71 for Sn, −1.60 for Te and −2.21 for Se. A line's dipole needn't follow from the mean Born charges, since their principal values run from −2.42 to −0.88 for Te and from −3.02 to −1.58 for Se.", "The highest longitudinal wave lies at 213 cm⁻¹.", "Spin–orbit coupling closes the gap in r²SCAN+rVV10, so these values, which leave it out, may be far off."]}, "run_times": {"this_property": ["r²SCAN+rVV10 finite-difference Γ-point phonons with their ground state (8 atoms, 180 k-points): 5.0 min on 16 vCPUs (AMD EPYC).", "r²SCAN DFPT permittivity and Born charges with their ground state (8 atoms, 180 k-points, 1,210-point k-mesh for the density and further k-points of its own for the field's response): 4.1 min on 16 vCPUs (AMD EPYC).", "Together these used 2.4 vCPU-hours."]}}